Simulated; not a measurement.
{"formula": "Rb2CuNiO4", "space_group": "Fdd2", "property": "effective masses", "method": {"name": "r²SCAN+U without spin–orbit coupling or phonons, as the bare bands' conductivity masses, averaged over each edge's carriers at 300 K", "program": "The DFT code and BoltzTraP2 26.3.1"}, "notes": ["A carrier's mass is the harmonic mean over directions.", "The distance to the next band is the least at one k-point, among the states within 0.1 eV of the edge.", "The moments are held in their order, which a real crystal may have lost at 300 K. Another order, even of nearly the same energy, can halve or double a heavy mass.", "Values are capped at 50 mₑ. A heavier mass is only rough, and the interpolation's noise can make it far too light.", "These masses can depend strongly on the U, and with the same U two codes differed by a quarter in one of our tests. Real carriers in such a crystal may hop as small polarons, which are left out.", "The remaining notes are on the crystal's structure and ground state.", "r²SCAN binds monovalent Cu in oxides too weakly against divalent Cu and the metal, by about 0.1 eV for each Cu atom in our test against measurement. So it makes Cu₂O unstable against CuO and Cu, though the real one is stable.", "In our tests on oxides, the gap in r²SCAN with a U missed measured ones by 0.5 eV on average, and was about as often too wide as too narrow.", "r²SCAN+U can choose the wrong magnetic order, or give one to a crystal that really has none.", "With a U, an order of the d orbitals can distort a crystal far more than it really does."], "caution": "Some of these results are doubtful; see the notes after them.", "structure": {"cell": {"a": 5.364, "b": 13.426, "c": 18.799}, "sites": [["Rb", "8a", 0, 0, 0], ["Rb", "8a", 0, 0, 0.3359], ["Cu", "8a", 0, 0, 0.1675], ["Ni", "8a", 0, 0, 0.6661], ["O", "16b", 0.0039, 0.3391, 0.9209], ["O", "16b", 0.0053, 0.3422, 0.4135]], "relaxed_in": "r²SCAN+U (U = 2.4 eV on Ni)", "starting_structure": "a calculated one from the Alexandria database"}, "values": {"electron_mass_mₑ": 2.0, "electron_masses_by_direction_mₑ": {"along a": 0.67, "along c": "over 50", "along b": "over 50"}, "electron_density_of_states_mass_mₑ": 10, "effective_density_of_conduction_states_at_300_K_per_cm3": 7.9e+20, "distance_to_the_next_conduction_band_of_its_spin_eV": 0.0, "hole_mass_mₑ": 3.5, "hole_masses_by_direction_mₑ": {"along a": 1.6, "along b": 4.8, "along c": "over 50"}, "hole_density_of_states_mass_mₑ": 5.6, "effective_density_of_valence_states_at_300_K_per_cm3": 3.3e+20, "distance_to_the_next_valence_band_of_its_spin_eV": 0.0}, "ground_state": {"method": "r²SCAN+U", "program": "dft", "energy_above_hull_meV_per_atom": 99, "magnetic_order": "antiferromagnetic"}, "notes_on_the_results": {"notes": ["Electrons: 0.67 mₑ along a, 330 along c and 460 along b, with a harmonic mean of 2.00. Their density-of-states mass, with all bands and valleys, is 9.96 mₑ. At the edge's own wavevector, the next band of its spin lies 0.02 eV higher. Among the states within 0.1 eV of the edge, that vertical distance falls to zero.", "Holes: 1.56 mₑ along a, 4.83 along b and 99 along c, with a harmonic mean of 3.50. Their density-of-states mass, with all bands and valleys, is 5.57 mₑ. At the edge's own wavevector, the next band of its spin lies 0.03 eV lower. Among the states within 0.1 eV of the edge, that vertical distance falls to zero.", "The gap of these bands, 1.27 eV, is well under HSE06's, 2.78, but HSE06 can overstate the gaps of such compounds, so either may be the nearer.", "The magnetic cell is twice as large as the crystal's primitive cell. That folds the bands, so the next band can be the same one, brought from another wavevector.", "The remaining notes are on the crystal's structure and ground state.", "The crystal's structure is within 0.1 Å of space group Fddd.", "The crystal's relaxation began in space group Fddd with 16 atoms in the primitive cell, and didn't keep that symmetry."], "on_the_method": {"known_error": "We have no test on magnets or on bands as narrow as its holes', whose masses depend strongly on the functional and the U, and whose real carriers often hop as small polarons."}}, "run_times": {"this_property": ["r²SCAN+U single point with band energies, 8 runs (32 atoms, 80 k-points, spin-polarised): from 3.5 min (bands at 1 k-point) to 11 min (bands at 263 k-points) on 16 vCPUs (Intel Xeon), summing to 62 min.", "BoltzTraP2, band interpolation and Boltzmann transport (32 atoms, 20 bands, 565 irreducible k-points): 9 s on 4 vCPUs (AMD EPYC).", "Together these used 16 vCPU-hours."]}}